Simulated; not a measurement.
{"formula": "SrAl2GeO6", "space_group": "C2/c", "property": "Bader charges", "method": {"name": "r²SCAN, with Bader's analysis of the density", "program": "our DFT code", "known_error": "In our tests on over 100 crystals, our DFT code's and VASP's mean charges of an element differed by 0.01 e in the median, and by about 0.3 e at most, in perchlorates, where our DFT code's match a calculation with all the electrons."}, "notes": ["Sites are numbered by element in the order of the structure's list, and are given only where an element's atoms differ by 0.05 e or more.", "A Bader charge is not an oxidation state: in a salt it's usually smaller, and in an alloy it also counts how the atoms share the space.", "Our own script averages the atoms' charges, and gives any maximum of the density on a bond between two like atoms of a non-metal or metalloid to those atoms.", "The remaining notes are on the crystal's structure and ground state.", "The gap in r²SCAN is typically 20 to 30% too narrow, by our tests."], "structure": {"cell": {"a": 9.625, "b": 10.931, "c": 5.618, "beta": 110.07}, "sites": [["Sr", "4e", 0, 0.1542, 0.25], ["Al", "8f", 0.2362, 0.08, 0.8419], ["Ge", "4e", 0, 0.6947, 0.25], ["O", "8f", 0.0779, 0.3739, 0.0439], ["O", "8f", 0.1354, 0.2117, 0.698], ["O", "8f", 0.179, 0.0229, 0.0849]], "relaxed_in": "r²SCAN", "starting_structure": "a calculated one from the Alexandria database"}, "values": {"mean_charges_e": {"Sr": 1.67, "Al": 2.57, "Ge": 2.48, "O": -1.55}, "charges_of_unlike_sites_e": {"O1": -1.45, "O2": -1.5, "O3": -1.69}, "mean_basin_volumes_Å3": {"Sr": 17.6, "Al": 3.6, "Ge": 7.8, "O": 17.7}}, "ground_state": {"method": "r²SCAN", "program": "our DFT code", "energy_above_hull_meV_per_atom": 60, "magnetic_order": "none"}, "run_times": {"this_property": ["Our DFT code, r²SCAN single point with Bader charges (20 atoms, 144 k-points): 11 s on 16 vCPUs (AMD EPYC)."]}}